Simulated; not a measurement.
{"formula": "YCo4B", "space_group": "P6/mmm", "property": "Bader charges", "method": {"name": "r²SCAN, with Bader's analysis of the density", "program": "our DFT code", "known_error": "In our tests on over 100 crystals, our DFT code's and VASP's mean charges of an element differed by 0.01 e in the median, and by about 0.3 e at most, in perchlorates, where our DFT code's match a calculation with all the electrons."}, "notes": ["Sites are numbered by element in the order of the structure's list, and are given only where an element's atoms differ by 0.05 e or more.", "A Bader charge is not an oxidation state: in a salt it's usually smaller, and in an alloy it also counts how the atoms share the space.", "Our own script averages the atoms' charges, and gives any maximum of the density on a bond between two like atoms of a non-metal or metalloid to those atoms.", "Electrons between the atoms, as in an electride, count as an atom's unless the density has a maximum there.", "The remaining notes are on the crystal's structure and ground state.", "r²SCAN puts the magnetic metals Cr, Fe and Co too low in energy beside many of their compounds, so one that has been made can seem unstable, most of all where that element is among its competing phases.", "r²SCAN can give a metal moments that are too large, or that the real one lacks, and can choose the wrong order."], "caution": "The crystal's structure or ground state is in some doubt; see the notes after the results.", "structure": {"cell": {"a": 5.023, "c": 6.759}, "sites": [["Y", "1a", 0, 0, 0], ["Y", "1b", 0, 0, 0.5], ["Co", "2c", "1/3", "2/3", 0], ["Co", "6i", 0.5, 0, 0.2859], ["B", "2d", "1/3", "2/3", 0.5]], "relaxed_in": "r²SCAN", "starting_structure": "a measured one from the Crystallography Open Database"}, "values": {"mean_charges_e": {"Y": 1.67, "Co": -0.29, "B": -0.52}, "charges_of_unlike_sites_e": {"Co1": -0.25, "Co2": -0.3}, "mean_basin_volumes_Å3": {"Y": 13.9, "Co": 12.9, "B": 8.4}}, "ground_state": {"method": "r²SCAN", "program": "our DFT code", "energy_above_hull_meV_per_atom": 57, "magnetic_order": "ferromagnetic", "kind_of_order_is_decided_in_this_method": false}, "notes_on_the_results": {"notes": ["The remaining notes are on the crystal's structure and ground state.", "The magnetic order is undecided, since no other order was obtained on this structure.", "A distortion to a lower symmetry strains the crystal by up to 1.4% and shifts atoms by up to 0.03 Å, which is averaged out in the structure that is given."]}, "run_times": {"this_property": ["Our DFT code, r²SCAN single point with Bader charges (12 atoms, 800 k-points, spin-polarised): 75 s on 16 vCPUs (AMD EPYC)."]}}